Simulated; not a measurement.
{"formula": "GaSnTaO6", "space_group": "P-31c", "property": "Mössbauer parameters", "of": {"nucleus": "119Sn"}, "method": {"name": "r²SCAN", "program": "dft", "known_error": "In our tests its isomer shifts missed 27 measured ones by 0.12 mm/s on average, and its splittings were typically a quarter off, and too large for tin(II)."}, "notes": ["The parameters are for atoms at rest. Velocities are for the γ ray of 23.87 keV. The splitting has the sign of eQVzz, for the excited level's tabulated quadrupole moment Q of −132 mb (Stone, IAEA, INDC(NDS)-0833, 2021).", "The isomer shift is against CaSnO₃ or SnO₂, from the density at the nucleus by a straight line that is fitted to the measured shifts of 27 sites. How well it ranks similar crystals hasn't been tested.", "Spin–orbit coupling is left out, which can move the gradients at and beside Sn and Ta. In our tests it moved some heavy elements' by next to nothing, and Bi's in Bi₂Se₃ by over half.", "The remaining notes are on the crystal's structure and ground state.", "In a wide-gap oxide of Ti, V, Nb, Ta, Mo or W, the gap in r²SCAN is typically 0 to 15% below the measured edge of absorption, by our tests."], "values": {"sites": {"Sn": {"isomer_shift_mm_per_s": 0.01, "quadrupole_splitting_mm_per_s": 0.04, "Vzz_1e21_V_per_m2": -0.44, "asymmetry": 0, "Vzz_axis": "along c"}}}, "structure": {"cell": {"a": 5.062, "c": 8.985}, "sites": [["Ga", "2c", "1/3", "2/3", 0.25], ["Sn", "2b", 0, 0, 0], ["Ta", "2d", "2/3", "1/3", 0.25], ["O", "12i", 0.0005, 0.3407, 0.6309]], "relaxed_in": "r²SCAN", "starting_structure": "a calculated one from the Alexandria database"}, "ground_state": {"method": "r²SCAN", "program": "dft", "energy_above_hull_meV_per_atom": 83, "magnetic_order": "none"}, "notes_on_the_results": {"notes": ["By Löwdin's projections, Sn's valence shell holds 0.81 s and 1.40 p electrons, of which the p orbital along the axis of Vzz holds 0.47 electrons, and the two across it 0.46 each on average. These counts move charge from anions to cations, so they compare only between sites with like neighbours, and to about 0.03 electron. In our tests an imbalance of under 0.2 electron followed the gradient poorly. In a few test crystals an s electron was worth about +3.6 mm/s of shift, and a p electron −0.4."]}, "run_times": {"this_property": ["r²SCAN single point with electric field gradients (18 atoms, 320 k-points): 14 s on 4 vCPUs (AMD EPYC).", "r²SCAN single point (18 atoms, 320 k-points): 21 s on 4 vCPUs (AMD EPYC).", "Together these used 2.3 vCPU-minutes."]}}